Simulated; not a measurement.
{"formula": "Na3Cu3P2", "space_group": "R-3m", "property": "electric field gradients and quadrupole couplings", "method": {"name": "r²SCAN", "program": "dft", "known_error": "In our tests on 74 crystals, 83 quadrupole couplings of various elements lay typically 10% from the measured ones, and within 25% four times in five, though small ones can be far off."}, "notes": ["The gradients are for atoms at rest. Vzz is the tensor's principal value of largest size. A coupling is the size of eQVzz/h, for the isotope's tabulated quadrupole moment Q (Stone, IAEA, INDC(NDS)-0833, 2021). A site's number counts its element's sites in the structure's order."], "structure": {"cell": {"a": 5.162, "c": 19.011}, "sites": [["Na", "3a", 0, 0, 0], ["Na", "6c", 0, 0, 0.4075], ["Cu", "9d", 0.5, 0, 0.5], ["P", "6c", 0, 0, 0.2547]], "relaxed_in": "r²SCAN", "starting_structure": "a calculated one, made by putting other elements into a structure from the Materials Project or the Crystallography Open Database and relaxing it with the learned potential PET-OMat"}, "values": {"sites": {"Na1": {"Vzz_1e21_V_per_m2": -0.21, "asymmetry": 0.0, "isotope": "23Na", "quadrupole_coupling_size_MHz": 0.536, "highest_NQR_line_MHz": 0.268}, "Na2": {"Vzz_1e21_V_per_m2": 0.2, "asymmetry": 0.0, "isotope": "23Na", "quadrupole_coupling_size_MHz": 0.507, "highest_NQR_line_MHz": 0.253}, "Cu": {"Vzz_1e21_V_per_m2": -8.85, "asymmetry": 0.16, "Vzz_axis": "towards a neighbouring P", "isotope": "63Cu", "quadrupole_coupling_size_MHz": 47.1, "highest_NQR_line_MHz": 23.6}, "P": {"Vzz_1e21_V_per_m2": -0.6, "asymmetry": 0.0}}}, "ground_state": {"method": "r²SCAN", "program": "dft", "energy_above_hull_meV_per_atom": 0, "magnetic_order": "none"}, "notes_on_the_results": {"notes": ["By Löwdin's projections, Cu's d orbitals hold 9.78 electrons, and dxy + dx²−y² − (dxz + dyz)/2 − dz² is +0.12, with z along the axis of Vzz. These counts move charge from anions to cations, so they compare only between sites with like neighbours, and to about 0.03 electron. A positive imbalance makes Vzz more positive, but uneven p orbitals, which aren't counted, often outweigh it.", "The remaining notes are on the crystal's structure and ground state.", "At its size, the gap in r²SCAN is typically 20 to 40% too narrow, by our tests, and can be under half the real one."]}, "run_times": {"this_property": ["r²SCAN single point with electric field gradients (8 atoms, 245 k-points): 14 s on 4 vCPUs (Intel Xeon).", "r²SCAN single point (8 atoms, 245 k-points): 16 s on 4 vCPUs (Intel Xeon).", "Together these used 2.0 vCPU-minutes."]}}